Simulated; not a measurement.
{"formula": "HoPtSb", "space_group": "F-43m", "property": "lattice thermal conductivity", "of": {"temperature_K": 600}, "method": {"name": "the phonons' Boltzmann equation with three-phonon, four-phonon and isotope scattering, and wave-like tunnelling between branches, on forces from r²SCAN", "program": "Our DFT code, phono3py 4.13 and FourPhonon 1.3, with our own scripts for the force constants", "known_error": "In our test of r²SCAN near 300 K on 44 crystals that are bonded in three dimensions, it lay typically 13% above single crystals' measured values and 50% above polycrystals', and one in ten was off by a factor of 2."}, "notes": ["The crystal is taken as perfectly ordered, and any mixing of its elements on one kind of site, as in a solid solution, would usually lower the conductivity, and greatly if their masses differ widely.", "The conductivity is a mean over directions, for the perfect lattice as it is at 0 K, whether or not that survives to this temperature.", "The force constants were fitted to the forces in 78 randomly displaced supercells, with Born charges found by perturbation theory in our DFT code with r²SCAN.", "The strongest bonds set the cubic forces' share, which says little of a loosely held atom.", "The carriers' medians are weighted by the heat that each mode carries, and that of the free path needn't be the product of the other two. These medians follow whichever modes still carry the heat, so more scattering can raise them.", "Branches are counted from the lowest at each wavevector.", "The phonons' mesh has 4,913 wavevectors, and a listed mode's share of the heat is that of all its equivalent wavevectors together. The modes nearest Γ also stand for the longer waves that the mesh misses, so their shares, and those of the lowest frequencies, depend on the mesh.", "Tunnelling between branches is in the conductivity, and is left out of the shares of the heat and of the medians.", "The 4f levels of Ho, which scatter phonons and hold heat in a real crystal, are left out.", "Wavevectors q are in the reciprocal axes of the conventional cell.", "Our tests of these vibrations against measurement had no crystal with a partly filled 4f shell in the core.", "The values leave out spin–orbit coupling.", "The remaining notes are on the crystal's structure and ground state.", "Ho is calculated as trivalent, with its 4f electrons held in the core, so their moment and levels are left out. Its PAW file is pslibrary's, regenerated with an added f projector that was set by agreement with VASP.", "The ground state's band edges weren't searched for again with spin–orbit coupling, so its gap with that may be too wide. The ground state's two gaps alone don't show whether spin–orbit coupling has inverted the bands.", "With spin–orbit coupling a gap in r²SCAN is usually too narrow, unless the bands are inverted, so it needn't be nearer the real one than the gap without.", "The ground state's values with spin–orbit coupling are our DFT code's without it, plus the changes that VASP finds in r²SCAN, since our DFT code can't add it with our PAW files that hold 4f electrons in the core."], "caution": "The crystal's structure or ground state is in some doubt; see the notes after the results.", "values": {"conductivity_W_per_m_K": 2.9, "isotopically_pure_conductivity_W_per_m_K": 2.9, "conductivity_in_100_nm_grains_W_per_m_K": 2.2, "frequency_below_which_heat_is_carried_in_100_nm_grains_cm-1": {"50%": 65, "90%": 135}, "percent_of_heat_by_the_lowest_three_branches_in_100_nm_grains": 65, "lattice_thermal_diffusivity_mm2_per_s": 1.7, "isochoric_heat_capacity_MJ_per_m3_K": 1.76, "heat_carriers": {"median_free_path_nm": 14, "median_speed_km_per_s": 1.8, "median_lifetime_ps": 6.8, "percent_of_heat_capacity_that_carries_half_the_heat": 2.5}, "frequency_below_which_heat_is_carried_cm-1": {"50%": 52, "90%": 130}, "percent_of_heat_by_frequency_cm-1": {"0 to 20": 12, "20 to 40": 26, "40 to 60": 19, "60 to 80": 13, "80 to 100": 4, "100 to 120": 10, "120 to 140": 11, "140 to 160": 5, "over 160": 1}, "percent_of_heat_by_branch": {"1": 25, "2": 19, "3": 29, "4": 7, "5": 6, "6": 7, "7 to 9": 6}, "modes_that_carry_the_most_heat": [{"branch": 3, "at": "q = (2/17, 0, 0)", "equivalent_wavevectors": 6, "frequency_cm-1": 24, "speed_km_per_s": 3.9, "lifetime_ps": 63, "percent_of_heat": 4.0}, {"branch": 3, "at": "q = (1/17, 1/17, 1/17)", "equivalent_wavevectors": 8, "frequency_cm-1": 21, "speed_km_per_s": 4.0, "lifetime_ps": 40, "percent_of_heat": 3.8}, {"branch": 3, "at": "q = (3/17, 1/17, 1/17)", "equivalent_wavevectors": 24, "frequency_cm-1": 39, "speed_km_per_s": 3.7, "lifetime_ps": 18, "percent_of_heat": 3.1}, {"branch": 2, "at": "q = (1/17, 1/17, 1/17)", "equivalent_wavevectors": 8, "frequency_cm-1": 11, "speed_km_per_s": 2.1, "lifetime_ps": 100, "percent_of_heat": 2.8}, {"branch": 1, "at": "q = (1/17, 1/17, 1/17)", "equivalent_wavevectors": 8, "frequency_cm-1": 11, "speed_km_per_s": 2.1, "lifetime_ps": 100, "percent_of_heat": 2.8}, {"branch": 1, "at": "q = (2/17, 2/17, 0)", "equivalent_wavevectors": 12, "frequency_cm-1": 18, "speed_km_per_s": 2.1, "lifetime_ps": 66, "percent_of_heat": 2.0}, {"branch": 3, "at": "q = (2/17, 2/17, 0)", "equivalent_wavevectors": 12, "frequency_cm-1": 34, "speed_km_per_s": 3.8, "lifetime_ps": 18, "percent_of_heat": 1.9}, {"branch": 2, "at": "q = (2/17, 0, 0)", "equivalent_wavevectors": 6, "frequency_cm-1": 13, "speed_km_per_s": 2.1, "lifetime_ps": 83, "percent_of_heat": 1.6}], "heat_capacity_weighted_anharmonic_linewidth_percent_of_frequency": 1.9, "cubic_forces_at_classical_thermal_displacements_percent_of_harmonic": 22, "four_phonon_percent_of_heat_carrying_phonons_scattering": 14, "tunnelling_percent_of_conductivity": 3}, "structure": {"cell": {"a": 6.548}, "sites": [["Ho", "4a", 0, 0, 0], ["Pt", "4c", 0.25, 0.25, 0.25], ["Sb", "4b", 0.5, 0.5, 0.5]], "relaxed_in": "r²SCAN", "starting_structure": "a calculated one from the Materials Project"}, "ground_state": {"method": "r²SCAN", "program": "our DFT code", "energy_above_hull_meV_per_atom": 0, "magnetic_order_without_4f_moments": "none"}, "notes_on_the_results": {"notes": ["The conductivity would be 18% higher without four-phonon scattering, and 1% higher in the relaxation-time approximation.", "Our own correction for the longest sound waves, which phono3py's mesh samples poorly, gives 8% of the conductivity.", "The grains' walls are taken to scatter every phonon. The conductivity in grains includes 0.09 W/(m K) of tunnelling, which was calculated again with the walls' scattering added to the modes' widths.", "Tunnelling isn't calculated again for the mean values without four-phonon scattering and with one isotope of each element, but is held at 0.09 W/(m K).", "By the fitted force constants, the lowest optical mode at Γ is 128 cm⁻¹, with 57% of its kinetic energy on Pt, 33% on Sb and 11% on Ho; and the lowest mode of the waves that double the cell, at L, is 64 cm⁻¹, moving the atoms mostly across the wavevector, with 67% of its kinetic energy on Pt and 26% on Ho. A mode can be low because its atoms are heavy, so these shares needn't show which atom is held most loosely.", "A separate calculation of its harmonic spectrum, by frozen waves, found no imaginary mode at its own wavevectors.", "The remaining notes are on the crystal's structure and ground state.", "Without spin–orbit coupling, a narrow gap in r²SCAN of a compound of Sb, Te, Hg or Tl can be too wide as well as too narrow."]}, "run_times": {"this_property": ["Drawing of randomly displaced supercells: 1 s on 4 vCPUs (Intel Xeon).", "Our DFT code, r²SCAN single point, 76 runs: from 15 s (18 atoms, 48 k-points) to 76 s (30 atoms, 80 k-points) on 16 vCPUs (AMD EPYC), summing to 36 min.", "Our DFT code, r²SCAN single point, 6 runs (18 atoms, 36 k-points): 29 to 35 s each on 4 vCPUs (AMD EPYC), summing to 3.1 min.", "Our DFT code, r²SCAN DFPT permittivity and Born charges with their ground state (3 atoms, 8×8×8 k-mesh, 10×10×10 non-uniform k-mesh for the field's response in a reduced basis): 83 s on 4 vCPUs (AMD EPYC).", "phono3py and FourPhonon, phonon Boltzmann transport with three-phonon scattering and randomly sampled four-phonon processes, after a fit of force constants to given forces (3 atoms, 4,913 three-phonon q-points): 92 s on 16 vCPUs (AMD EPYC).", "Together these used 10 vCPU-hours."]}}